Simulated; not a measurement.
{"formula": "ScZr3Ni8", "space_group": "R3m", "property": "plasma frequency and Fermi velocity", "method": {"name": "r²SCAN", "program": "The DFT code and BoltzTraP2 26.3.1", "known_error": "In our tests on 28 metals, its plasma frequencies missed the measured ones by 13% in the median and were mostly too high, most of all in the magnets Fe and FeSn, at 1.7 and 2.6 times the measured."}, "notes": ["BoltzTraP2 interpolated the bands from 1030 irreducible k-points. The sums over the Fermi surface are at 300 K, without spin–orbit coupling. The plasma frequency is Drude's, unscreened. All electrons are taken to have one mean free path λ, which isn't calculated. Correlations that make electrons heavier are left out."], "structure": {"cell": {"a": 4.875, "c": 23.916}, "sites": [["Sc", "3a", 0, 0, 0], ["Zr", "3a", 0, 0, 0.1241], ["Zr", "3a", 0, 0, 0.5066], ["Zr", "3a", 0, 0, 0.6325], ["Ni", "3a", 0, 0, 0.3159], ["Ni", "3a", 0, 0, 0.8158], ["Ni", "9b", 0.1653, 0.8347, 0.3995], ["Ni", "9b", 0.1676, 0.8324, 0.8985]], "relaxed_in": "r²SCAN", "starting_structure": "a calculated one from the Alexandria database"}, "values": {"plasma_frequency_eV": 2.96, "rms_fermi_velocity_1e5_m_per_s": 2.52, "resistivity_times_mean_free_path_1e-16_ohm_m2": 15.2, "lowest_plasma_frequency_eV": 2.77, "highest_plasma_frequency_eV": 3.05, "resistivity_times_mean_free_path_along_best_axis_1e-16_ohm_m2": 14.3, "resistivity_times_mean_free_path_along_worst_axis_1e-16_ohm_m2": 17.5}, "ground_state": {"method": "r²SCAN", "program": "dft", "energy_above_hull_meV_per_atom": 33, "magnetic_order": "none"}, "notes_on_the_results": {"notes": ["The plasma frequency is 3.05 eV in the ab plane and 2.77 along c, with a root mean square of 2.96. On their own k-mesh, these sums have 0.72 states per eV and atom at the Fermi level.", "The resistivity times λ is 14.3 × 10⁻¹⁶ Ω m² in the ab plane and 17.5 along c, with a harmonic mean of 15.2."]}, "run_times": {"this_property": ["r²SCAN single point with band energies (12 atoms, 256 k-points, bands at 58 k-points): 60 s on 4 vCPUs (Intel Xeon).", "r²SCAN single point with band energies, 7 runs (12 atoms, 256 k-points): from 13 s (bands at 144 k-points) to 62 s (bands at 320 k-points) on 16 vCPUs, summing to 4.4 min.", "BoltzTraP2, band interpolation and Boltzmann transport, 4 runs (12 atoms): from 4 s (10 bands, 58 irreducible k-points) to 12 s (11 bands, 1,030 irreducible k-points) on 4 vCPUs (AMD EPYC), summing to 27 s.", "Together these used 77 vCPU-minutes."]}}